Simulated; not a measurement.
{"formula": "Cu2FeSnS4", "space_group": "I-42m", "property": "shifts of the vibrations at Γ with pressure", "method": {"name": "harmonic modes at Γ, from force constants by displacements in r²SCAN, in cells with 2% less and more volume, with the shape and atoms relaxed, in the same magnetic order", "program": "The DFT code, with our own scripts for the modes and their slopes", "known_error": "We haven't tested a magnet's slopes against measurement, but in 14 insulators without moments, half of 62 measured slopes, all under 10 cm⁻¹ per GPa, were met within 0.4."}, "notes": ["A Grüneisen parameter is −d ln ν/d ln V, and a slope is that times the frequency over the bulk modulus, both at zero pressure and 0 K.", "In our tests, two codes' Grüneisen parameters differed by up to 0.15 for lines above 170 cm⁻¹, and mostly by up to 0.4 for those from 90 to 150, and none under 90 was compared. For a line near 90 cm⁻¹ that pressure softens fast, they were −5.9 and −4.4.", "Polar modes are taken at their transverse frequencies.", "The magnetic order lowers the symmetry, and so splits some lines. Their means are given.", "The values leave out spin–orbit coupling.", "The remaining notes are on the crystal's structure and ground state.", "r²SCAN can choose the wrong magnetic order, or give one to a crystal that really has none."], "caution": "The crystal's structure or ground state is in some doubt; see the notes after the results.", "values": {"highest_mode_slope_cm-1_per_GPa": 6.4, "highest_mode_gruneisen_parameter": 1.46, "least_gruneisen_parameter_of_modes_from_50_cm-1": -0.8, "modes": [{"frequency_cm-1": 82, "symmetry": "E", "allowed_in": "Raman and infrared", "gruneisen_parameter": -0.8, "slope_cm-1_per_GPa": -0.8, "kinetic_energy_and_motion": "Cu 48%, Sn 26%, S 16%"}, {"frequency_cm-1": 83, "symmetry": "B1", "allowed_in": "Raman", "gruneisen_parameter": 0.3, "slope_cm-1_per_GPa": 0.3, "kinetic_energy_and_motion": "Cu 91%"}, {"frequency_cm-1": 97, "symmetry": "B2", "allowed_in": "Raman and infrared", "gruneisen_parameter": -0.4, "slope_cm-1_per_GPa": -0.5, "kinetic_energy_and_motion": "Sn 45%, Fe 34%, S 19%"}, {"frequency_cm-1": 104, "symmetry": "E", "allowed_in": "Raman and infrared", "gruneisen_parameter": 0.4, "slope_cm-1_per_GPa": 0.6, "kinetic_energy_and_motion": "Cu 62%"}, {"frequency_cm-1": 152, "symmetry": "B2", "allowed_in": "Raman and infrared", "gruneisen_parameter": 2.2, "slope_cm-1_per_GPa": 4.4, "kinetic_energy_and_motion": "Cu 68%, Fe 15%; stretches Cu–S"}, {"frequency_cm-1": 167, "symmetry": "E", "allowed_in": "Raman and infrared", "gruneisen_parameter": 1.6, "slope_cm-1_per_GPa": 3.5, "kinetic_energy_and_motion": "Cu 36%, Fe 36%, Sn 19%"}, {"frequency_cm-1": 246, "symmetry": "E", "allowed_in": "Raman and infrared", "gruneisen_parameter": 2.55, "slope_cm-1_per_GPa": 8.2, "kinetic_energy_and_motion": "S 74%, Cu 21%; stretches Cu–S"}, {"frequency_cm-1": 276, "symmetry": "A1", "allowed_in": "Raman", "gruneisen_parameter": 1.5, "slope_cm-1_per_GPa": 5.4, "kinetic_energy_and_motion": "S 100%"}, {"frequency_cm-1": 279, "symmetry": "A2", "allowed_in": "neither Raman nor infrared", "gruneisen_parameter": 1.78, "slope_cm-1_per_GPa": 6.5, "kinetic_energy_and_motion": "S 100%; stretches Cu–S"}, {"frequency_cm-1": 289, "symmetry": "B1", "allowed_in": "Raman", "gruneisen_parameter": 1.86, "slope_cm-1_per_GPa": 7.1, "kinetic_energy_and_motion": "S 91%; stretches Cu–S"}, {"frequency_cm-1": 303, "symmetry": "B2", "allowed_in": "Raman and infrared", "gruneisen_parameter": 1.6, "slope_cm-1_per_GPa": 6.3, "kinetic_energy_and_motion": "S 57%, Fe 35%; stretches Fe–S"}, {"frequency_cm-1": 307, "symmetry": "E", "allowed_in": "Raman and infrared", "gruneisen_parameter": 1.99, "slope_cm-1_per_GPa": 8.0, "kinetic_energy_and_motion": "S 75%, Fe 23%; stretches Fe–S"}, {"frequency_cm-1": 312, "symmetry": "A1", "allowed_in": "Raman", "gruneisen_parameter": 1.42, "slope_cm-1_per_GPa": 5.8, "kinetic_energy_and_motion": "S 100%"}, {"frequency_cm-1": 322, "symmetry": "E", "allowed_in": "Raman and infrared", "gruneisen_parameter": 1.37, "slope_cm-1_per_GPa": 5.8, "kinetic_energy_and_motion": "S 82%, Sn 17%"}, {"frequency_cm-1": 333, "symmetry": "B2", "allowed_in": "Raman and infrared", "gruneisen_parameter": 1.46, "slope_cm-1_per_GPa": 6.4, "kinetic_energy_and_motion": "S 85%"}], "bulk_modulus_GPa": 76, "percent_change_of_axes_for_1_percent_of_volume": {"a": 0.31, "c": 0.39}}, "structure": {"cell": {"a": 5.448, "c": 10.623}, "sites": [["Cu", "4d", 0, 0.5, 0.25], ["Fe", "2a", 0, 0, 0], ["Sn", "2b", 0, 0, 0.5], ["S", "8i", 0.2391, 0.2391, 0.1321]], "relaxed_in": "r²SCAN", "starting_structure": "a measured one from the Crystallography Open Database"}, "ground_state": {"method": "r²SCAN", "program": "dft", "energy_above_hull_meV_per_atom": 21, "magnetic_order": "antiferromagnetic"}, "notes_on_the_results": {"notes": ["A separate calculation of its harmonic spectrum, by frozen waves, found no imaginary mode at its own wavevectors.", "The remaining notes are on the crystal's structure and ground state.", "Without a U, the gap in r²SCAN of a compound with moments on an open d shell can be several times too narrow."]}, "run_times": {"this_property": ["r²SCAN relaxation in a fixed cell, 6 runs (16 atoms, 128 k-points, spin-polarised): from 24 s (1 step) to 87 s (4 steps) on 16 vCPUs (AMD EPYC), summing to 4.8 min.", "r²SCAN finite-difference Γ-point phonons with their ground state, 3 runs (16 atoms, 128 k-points, spin-polarised): 12 to 14 min each on 16 vCPUs (AMD EPYC), summing to 38 min.", "Together these used 11 vCPU-hours."]}}